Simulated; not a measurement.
{"formula": "MnPt3Se8", "space_group": "R-3m", "property": "surface energy and band edges", "of": {"face": "(0 0 0 1)", "termination": "4 Se, with MnPt3 at 1.35 Å beneath it as cut"}, "method": {"name": "r²SCAN+rVV10 on a slab, with HSE06 for the band edges that are marked so", "program": "dft", "known_error": "Magnets with a gap are untested, and on ten faces of other crystals ionisation energies were on average 0.8 eV too low in r²SCAN and 0.4 eV off in HSE06, and up to 1.7 and 1.1 too low."}, "notes": ["Those differ slightly, which adds to the error of any difference between the runs, and can by itself fail a check.", "The slab was started in the crystal's magnetic order, and no other was tried at the face.", "Layers, chains or molecules can stay where the learned potential left them, with forces under the limit, so the outer atoms' moves are unsure.", "The moments are sizes, for each element's outermost atoms, however deep those lie. Each is within a sphere whose radius is about 0.4 of its atom's shortest bond, so a change in that bond at the face changes the value by that alone.", "The cut breaks no bond between nearest neighbours.", "The slab's atoms weren't shaken in DFT, so any distortion that orders the orbitals at the face may have been missed. In our tests with a U on six faces whose ions have a choice of orbitals, shaking lowered two surface energies, by 12 and 23%.", "The slab is bare and stoichiometric. A learned potential (PET-OMat) chose its cut and starting positions, from which r²SCAN+rVV10 relaxed it, with its middle held. A reconstruction may have been missed.", "The remaining notes are on the crystal's structure and ground state.", "r²SCAN+rVV10 can choose the wrong magnetic order, or give one to a crystal that really has none."], "caution": "Some of these results are doubtful; see the notes after them.", "structure": {"cell": {"a": 7.307, "c": 17.502}, "sites": [["Mn", "3a", 0, 0, 0], ["Pt", "9e", 0.5, 0, 0], ["Se", "6c", 0, 0, 0.2569], ["Se", "18h", 0.1659, 0.8341, 0.0774]], "relaxed_in": "r²SCAN+rVV10", "starting_structure": "a calculated one from the Alexandria database", "slab": {"atoms": 72, "thickness_A": 17.5, "surface_cell": {"a": 7.31, "b": 12.66, "gamma": 90.0}}}, "values": {"surface_energy_J_per_m2": 0.17, "cleavage_energy_meV_per_A2": 21.3, "ionisation_energy_eV": 5.35, "electron_affinity_eV": 5.24, "ionisation_energy_hse06_eV": 5.42, "electron_affinity_hse06_eV": 5.26, "gap_at_face_eV": 0.1, "tensile_surface_stress_averaged_over_directions_N_per_m": 0.1, "outer_atoms_move_out_from_slab_middle_A": {"Se": 0.01}, "moment_within_spheres_of_topmost_atoms_μB": {"Mn": 3.27}, "their_moment_within_spheres_in_the_crystal_μB": {"Mn": 3.27}}, "ground_state": {"method": "r²SCAN+rVV10", "program": "dft", "energy_above_hull_meV_per_atom": 28, "magnetic_order": "antiferromagnetic"}, "notes_on_the_results": {"notes": ["The values leave out spin–orbit coupling, which takes the crystal's gap from 0.10 to 0.00 eV, and can move both band edges. If it inverts the bands, the real face may have states that cross the gap.", "The remaining notes are on the crystal's structure and ground state.", "Calculated moments can open a gap as narrow as this crystal's in one that is really a metal, as r²SCAN's do in TaSe₂, though a real gap may also be wider."]}, "run_times": {"this_property": ["The learned potential PET-OMat, first guess at the structure, which DFT may not use (24 atoms): 11 s on 4 vCPUs (Intel Xeon).", "The learned potential PET-OMat, screening and relaxations of candidate slabs, 2 runs: 2.1 min (at most 96 atoms, 9 faces) and 3.2 min (at most 121 atoms, 3 faces) on 16 vCPUs (AMD EPYC).", "r²SCAN+rVV10 relaxation in a fixed cell, 2 runs (8 k-points, spin-polarised, cell with vacuum): 2.2 min (72 atoms, 2 steps) and 2.4 min (48 atoms, 4 steps) on 16 vCPUs (Intel Xeon).", "r²SCAN+rVV10 single point, 4 runs (spin-polarised): from 74 s (48 atoms, 6 k-points, cell with vacuum) to 2.3 min (72 atoms, 12 k-points, cell with vacuum) on 16 vCPUs (Intel Xeon), summing to 6.3 min.", "r²SCAN+rVV10 single point with band energies, 3 runs (spin-polarised): from 20 s (24 atoms, 18 k-points, bands at 1 k-point) to 4.6 min (72 atoms, 12 k-points, bands at 14 k-points, cell with vacuum) on 16 vCPUs (Intel Xeon), summing to 5.5 min.", "HSE06 single point with band energies, 2 runs (24 atoms, 18 k-points, spin-polarised): 1.7 min (bands at 3 k-points) and 2.6 min (bands at 7 k-points) on 32 vCPUs (AMD EPYC).", "PBEsol+U single point, 6 runs (24 atoms, 4 k-points, spin-polarised): 18 to 24 s each on 4 vCPUs (AMD EPYC), summing to 2.1 min.", "PBEsol+U search for the lowest filling of the orbitals (24 atoms, 4 k-points, spin-polarised, light settings): 40 s on 4 vCPUs (AMD EPYC).", "HSE06 single point with band energies (24 atoms, 18 k-points, bands at 3 k-points, spin-polarised): 7.2 min on 32 vCPUs (AMD EPYC).", "HSE06 single point (48 atoms, 6 k-points, spin-polarised, cell with vacuum): 22 min on 16 vCPUs (Intel Xeon).", "Together these used 18 vCPU-hours."]}}